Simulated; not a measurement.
{"material": "NaTaO₃/KTaO₃ on AgTa₀.₇₅Nb₀.₂₅O₃(001)", "family": "junctions of perovskite oxides", "design": {"substrate": "AgTa0.75Nb0.25O3", "face": "001", "first": "NaTaO3", "second": "KTaO3"}, "junction": "NaTaO₃/KTaO₃ on AgTa₀.₇₅Nb₀.₂₅O₃(001)", "structure": "perovskite", "substrate": "AgTa₀.₇₅Nb₀.₂₅O₃", "face": "(001)", "method": {"program": "dft", "version": "0.2.0 for most permittivities and relaxations of superlattices", "settings": "PAW at 520 eV. Each layer is relaxed in r²SCAN as a strained bulk crystal. Its band edges are those of a dielectric-dependent hybrid, which is PBE0 with its share of exact exchange set once to the inverse of the layer's electronic permittivity in r²SCAN. r²SCAN adds the shifts from a finer k-mesh and from spin–orbit coupling. The potentials at the atoms of an r²SCAN superlattice line up the two layers, whose middles are held while the interfaces relax, and the barriers are the mean of its two interfaces'."}, "check_against_measurements": {"summary": "The barrier for holes was compared with five measured junctions (Schafranek et al., 2011; Treske et al., 2015; Baniecki et al., 2017; Kim et al., 2019; Hoffmann et al., 2026), which are too few for a verdict. Two of the five are photoemission values that their authors think 0.3 and 0.4 eV too small, and two more junctions were left out since laboratories disagree. Its mean error was 0.58 eV in a value, more than the measured values' mean size of 0.34 eV, and 0.43 eV in a change between two junctions, which beats predicting no change (0.73 eV) only through one of the five. Two barriers calculated as 1.1 eV were measured as 0.16 and 0.30 eV, and one calculated as −0.54 eV as 0.15 eV. HSE06, which hadn't been chosen beforehand, did better on the same five, with 0.37 eV in a value and 0.16 eV in a change. The barrier for electrons did worse than predicting no change, with a mean error of 1.2 eV on six junctions, whose values were derived from valence offsets and gaps, or from tunnelling fits that their authors call underestimates (Kim et al., 2017 and 2019; Cho et al., 2021). Alloys and the gaps are unchecked.", "properties": {"barrier for holes": {"bar": "missed, with too few cases, an error in a change of 0.43 eV, against a bar of 0.35 and 0.73 for predicting no change, and an error in a value of 0.58 eV, against a bar of 0.17", "least_change_taken_as_resolved": "0.75 eV"}}, "failed": {"barrier for electrons": "an error in a change of 0.83 eV, against a bar of 0.13 and 0.27 for predicting no change"}}, "warnings": "An alloy is one small ordered cell, the interfaces are undoped, and the atoms don't vibrate. Whether a layer could be grown, or would relax its strain, separate or take another structure, is untested. Each bulk layer keeps a centre of inversion, so a ferroelectric is calculated unpolarised. The superlattice's free planes can polarise. In five junctions with a titanate, barring their moves in the plane changed the r²SCAN line-up by up to 0.05 eV. Relaxed in the DFT code's r²SCAN, eleven alloys' lattice constants lay from 0.1% below to 0.8% above the interpolated ones, so an alloy's strains can be out by that much. Two B cations in equal amounts are in rock-salt order, whose gap may be far from a random alloy's. The layers share an AO plane at one interface and a BO₂ plane at the other, and the barriers are the mean of the two. Those planes leave no charge even where the cations' valences differ, so any electron gas is left out.", "definitions": "The barrier for electrons is the second layer's conduction edge less the first's, and that for holes is the first's valence edge less the second's. Of the four methods, the last is the result, and the only one that the check against measurements speaks of. The substrate only sets the lattice in the plane. Strain is positive under tension, against a lattice that in an alloy is interpolated linearly between calculated ones.", "barriers_from_the_first_layer_into_the_second_eV": {"r²SCAN": {"electrons": -0.394, "holes": -0.018}, "HSE06": {"electrons": -0.426, "holes": -0.004}, "dielectric-dependent hybrid": {"electrons": -0.443, "holes": -0.042}, "that hybrid with spin–orbit coupling": {"electrons": -0.47, "holes": -0.048}}, "calculated_alignment": "between straddling and staggered, as one barrier is under 0.1 eV", "layers": [{"material": "NaTaO₃", "is_an_ordered_model_of_an_alloy": false, "strains_along_the_cell_vectors_in_the_plane_percent": [1.17, 1.17], "principal_strains_in_the_plane_percent": [1.17, 1.17], "strain_along_the_growth_percent": -0.23, "mean_bonds_A": {"Ta–O": 1.987}, "mean_B_O_B_angles_degrees": {"in the plane": 160.5, "across the plane": 157.3}, "electronic_permittivity_r2scan": 4.75, "share_of_exact_exchange": 0.211, "orbitals_of_the_edges_r2scan": {"valence": {"O 2p": 0.996}, "conduction": {"O 2p": 0.011, "Ta 5d": 0.989}}, "gap_eV": {"r²SCAN": 3.079, "HSE06": 4.057, "dielectric-dependent hybrid": 4.461, "that hybrid with spin–orbit coupling": 4.349}, "structure_before_relaxing_A": {"symbols": ["O", "O", "O", "O", "O", "O", "O", "O", "O", "O", "O", "O", "Ta", "Ta", "Ta", "Ta", "Na", "Na", "Na", "Na"], "cell": [[5.554, 0.0, 0.0], [0.0, 5.554, 0.0], [0.0, 0.0, 7.711189]], "positions": [[1.24965, 1.52735, -0.192756], [4.02665, 1.24965, 0.192756], [1.52735, 4.30435, -0.192756], [4.30435, 4.02665, 0.192756], [0.277735, 0.0, 1.927797], [2.499265, 2.777, 1.927797], [1.24965, 1.52735, 4.04835], [4.02665, 1.24965, 3.662839], [1.52735, 4.30435, 4.04835], [4.30435, 4.02665, 3.662839], [-0.277735, 0.0, 5.783392], [3.054735, 2.777, 5.783392], [0.0, 0.0, 0.0], [2.777, 2.777, 0.0], [0.0, 0.0, 3.855594], [2.777, 2.777, 3.855594], [2.777, 0.0, 1.927797], [0.0, 2.777, 1.927797], [2.777, 0.0, 5.783392], [0.0, 2.777, 5.783392]]}, "structure_after_relaxing_A": {"symbols": ["O", "O", "O", "O", "O", "O", "O", "O", "O", "O", "O", "O", "Ta", "Ta", "Ta", "Ta", "Na", "Na", "Na", "Na"], "cell": [[5.554, 0.0, 0.0], [0.0, 5.554, 0.0], [0.0, 0.0, 7.747046]], "positions": [[1.247554, 1.528149, 7.473379], [4.024554, 1.248851, 0.273667], [1.529446, 4.305149, 7.473379], [4.306446, 4.025851, 0.273667], [0.385349, 0.054433, 1.936762], [2.391651, 2.831433, 1.936762], [1.247554, 1.528149, 4.14719], [4.024554, 1.248851, 3.599856], [1.529446, 4.305149, 4.14719], [4.306446, 4.025851, 3.599856], [5.168651, -0.054433, 5.810285], [3.162349, 2.722567, 5.810285], [0.0, -0.0, -0.0], [2.777, 2.777, -0.0], [0.0, -0.0, 3.873523], [2.777, 2.777, 3.873523], [2.806882, -0.098601, 1.936762], [-0.029882, 2.678399, 1.936762], [2.747118, 0.098601, 5.810285], [0.029882, 2.875601, 5.810285]]}}, {"material": "KTaO₃", "is_an_ordered_model_of_an_alloy": false, "strains_along_the_cell_vectors_in_the_plane_percent": [-1.58, -1.58], "principal_strains_in_the_plane_percent": [-1.58, -1.58], "strain_along_the_growth_percent": 0.59, "mean_bonds_A": {"Ta–O": 1.978}, "mean_B_O_B_angles_degrees": {"in the plane": 179.9, "across the plane": 180.0}, "electronic_permittivity_r2scan": 4.87, "share_of_exact_exchange": 0.205, "orbitals_of_the_edges_r2scan": {"valence": {"O 2p": 1.0}, "conduction": {"Ta 5d": 1.0}}, "gap_eV": {"r²SCAN": 2.668, "HSE06": 3.626, "dielectric-dependent hybrid": 3.977, "that hybrid with spin–orbit coupling": 3.831}, "structure_before_relaxing_A": {"symbols": ["O", "O", "O", "O", "O", "O", "O", "O", "O", "O", "O", "O", "Ta", "Ta", "Ta", "Ta", "K", "K", "K", "K"], "cell": [[5.554, 0.0, 0.0], [0.0, 5.554, 0.0], [0.0, 0.0, 8.056481]], "positions": [[1.24965, 1.52735, -0.201422], [4.02665, 1.24965, 0.201422], [1.52735, 4.30435, -0.201422], [4.30435, 4.02665, 0.201422], [0.277686, 0.0, 2.01412], [2.499314, 2.777, 2.01412], [1.24965, 1.52735, 4.229663], [4.02665, 1.24965, 3.826818], [1.52735, 4.30435, 4.229663], [4.30435, 4.02665, 3.826818], [-0.277686, 0.0, 6.042361], [3.054686, 2.777, 6.042361], [0.0, 0.0, 0.0], [2.777, 2.777, 0.0], [0.0, 0.0, 4.028241], [2.777, 2.777, 4.028241], [2.777, 0.0, 2.01412], [0.0, 2.777, 2.01412], [2.777, 0.0, 6.042361], [0.0, 2.777, 6.042361]]}, "structure_after_relaxing_A": {"symbols": ["O", "O", "O", "O", "O", "O", "O", "O", "O", "O", "O", "O", "Ta", "Ta", "Ta", "Ta", "K", "K", "K", "K"], "cell": [[5.554, 0.0, 0.0], [0.0, 5.554, 0.0], [0.0, 0.0, 8.026729]], "positions": [[1.387202, 1.389788, 8.026023], [4.164202, 1.387212, 0.000706], [1.389798, 4.166788, 8.026023], [4.166798, 4.164212, 0.000706], [0.000754, 2.8e-05, 2.006682], [2.776246, 2.777028, 2.006682], [1.387202, 1.389788, 4.014071], [4.164202, 1.387212, 4.012658], [1.389798, 4.166788, 4.014071], [4.166798, 4.164212, 4.012658], [5.553246, -2.8e-05, 6.020047], [2.777754, 2.776972, 6.020047], [0.0, -0.0, 0.0], [2.777, 2.777, 0.0], [0.0, -0.0, 4.013364], [2.777, 2.777, 4.013364], [2.776996, -0.000105, 2.006682], [4e-06, 2.776895, 2.006682], [2.777004, 0.000105, 6.020047], [-4e-06, 2.777105, 6.020047]]}}], "superlattice": {"thicknesses_A": {"KTaO₃": 22.1, "NaTaO₃": 25.2}, "atoms_held": [1, 3, 6, 8, 11, 14, 17, 20, 23, 26, 29, 31, 34, 36, 39, 42, 45, 48, 51, 53, 56, 59, 63, 66, 70, 73, 76, 79, 82, 85, 89, 92, 95, 98, 102, 105, 108, 111, 115, 118], "structure_before_relaxing_A": {"symbols": ["O", "O", "O", "O", "O", "O", "O", "O", "O", "O", "O", "O", "O", "O", "O", "O", "O", "O", "O", "O", "O", "O", "O", "O", "O", "O", "O", "O", "O", "O", "O", "O", "O", "Ta", "Ta", "Ta", "Ta", "Ta", "Ta", "Ta", "Ta", "Ta", "Ta", "Ta", "K", "K", "K", "K", "K", "K", "K", "K", "K", "K", "K", "O", "O", "O", "O", "O", "O", "O", "O", "O", "O", "O", "O", "O", "O", "O", "O", "O", "O", "O", "O", "O", "O", "O", "O", "O", "O", "O", "O", "O", "O", "O", "O", "O", "O", "O", "O", "O", "O", "O", "Ta", "Ta", "Ta", "Ta", "Ta", "Ta", "Ta", "Ta", "Ta", "Ta", "Ta", "Ta", "Ta", "Na", "Na", "Na", "Na", "Na", "Na", "Na", "Na", "Na", "Na", "Na", "Na", "Na"], "cell": [[5.554, 0.0, 0.0], [0.0, 5.554, 0.0], [0.0, 0.0, 47.251404]], "positions": [[1.387202, 1.389788, 47.250698], [1.387202, 1.389788, 8.026023], [1.387202, 1.389788, 16.052752], [4.164202, 1.387212, 8.027435], [4.164202, 1.387212, 16.054164], [1.389798, 4.166788, 47.250698], [1.389798, 4.166788, 8.026023], [1.389798, 4.166788, 16.052752], [4.166798, 4.164212, 8.027435], [4.166798, 4.164212, 16.054164], [0.000754, 2.8e-05, 2.006682], [0.000754, 2.8e-05, 10.033411], [0.000754, 2.8e-05, 18.06014], [2.776246, 2.777028, 2.006682], [2.776246, 2.777028, 10.033411], [2.776246, 2.777028, 18.06014], [1.387202, 1.389788, 4.014071], [1.387202, 1.389788, 12.0408], [1.387202, 1.389788, 20.067529], [4.164202, 1.387212, 4.012658], [4.164202, 1.387212, 12.039387], [4.164202, 1.387212, 20.066116], [1.389798, 4.166788, 4.014071], [1.389798, 4.166788, 12.0408], [1.389798, 4.166788, 20.067529], [4.166798, 4.164212, 4.012658], [4.166798, 4.164212, 12.039387], [4.166798, 4.164212, 20.066116], [5.553246, 5.553972, 6.020047], [5.553246, 5.553972, 14.046776], [2.777754, 2.776972, 6.020047], [2.777754, 2.776972, 14.046776], [2.777754, 2.776972, 22.073505], [0.0, -0.0, 0.0], [0.0, -0.0, 8.026729], [0.0, -0.0, 16.053458], [2.777, 2.777, 8.026729], [2.777, 2.777, 16.053458], [0.0, -0.0, 4.013364], [0.0, -0.0, 12.040093], [0.0, -0.0, 20.066822], [2.777, 2.777, 4.013364], [2.777, 2.777, 12.040093], [2.777, 2.777, 20.066822], [2.776996, 5.553895, 2.006682], [2.776996, 5.553895, 10.033411], [2.776996, 5.553895, 18.06014], [4e-06, 2.776895, 2.006682], [4e-06, 2.776895, 10.033411], [4e-06, 2.776895, 18.06014], [2.777004, 0.000105, 6.020047], [2.777004, 0.000105, 14.046776], [5.553996, 2.777105, 6.020047], [5.553996, 2.777105, 14.046776], [5.553996, 2.777105, 22.073505], [1.247554, 1.528149, 23.736599], [1.247554, 1.528149, 31.483645], [1.247554, 1.528149, 39.230691], [4.024554, 1.248851, 24.283933], [4.024554, 1.248851, 32.030979], [4.024554, 1.248851, 39.778025], [4.024554, 1.248851, 0.273667], [1.529446, 4.305149, 23.736599], [1.529446, 4.305149, 31.483645], [1.529446, 4.305149, 39.230691], [4.306446, 4.025851, 24.283933], [4.306446, 4.025851, 32.030979], [4.306446, 4.025851, 39.778025], [4.306446, 4.025851, 0.273667], [0.385349, 0.054433, 25.947028], [0.385349, 0.054433, 33.694074], [0.385349, 0.054433, 41.44112], [2.391651, 2.831433, 25.947028], [2.391651, 2.831433, 33.694074], [2.391651, 2.831433, 41.44112], [1.247554, 1.528149, 28.157456], [1.247554, 1.528149, 35.904502], [1.247554, 1.528149, 43.651548], [4.024554, 1.248851, 27.610122], [4.024554, 1.248851, 35.357168], [4.024554, 1.248851, 43.104214], [1.529446, 4.305149, 28.157456], [1.529446, 4.305149, 35.904502], [1.529446, 4.305149, 43.651548], [4.306446, 4.025851, 27.610122], [4.306446, 4.025851, 35.357168], [4.306446, 4.025851, 43.104214], [5.168651, 5.499567, 22.073505], [5.168651, 5.499567, 29.820551], [5.168651, 5.499567, 37.567597], [5.168651, 5.499567, 45.314643], [3.162349, 2.722567, 29.820551], [3.162349, 2.722567, 37.567597], [3.162349, 2.722567, 45.314643], [-0.0, -0.0, 24.010266], [-0.0, -0.0, 31.757312], [-0.0, -0.0, 39.504358], [2.777, 2.777, 24.010266], [2.777, 2.777, 31.757312], [2.777, 2.777, 39.504358], [2.777, 2.777, -0.0], [-0.0, -0.0, 27.883789], [-0.0, -0.0, 35.630835], [-0.0, -0.0, 43.377881], [2.777, 2.777, 27.883789], [2.777, 2.777, 35.630835], [2.777, 2.777, 43.377881], [2.806882, 5.455399, 25.947028], [2.806882, 5.455399, 33.694074], [2.806882, 5.455399, 41.44112], [5.524118, 2.678399, 25.947028], [5.524118, 2.678399, 33.694074], [5.524118, 2.678399, 41.44112], [2.747118, 0.098601, 22.073505], [2.747118, 0.098601, 29.820551], [2.747118, 0.098601, 37.567597], [2.747118, 0.098601, 45.314643], [0.029882, 2.875601, 29.820551], [0.029882, 2.875601, 37.567597], [0.029882, 2.875601, 45.314643]]}, "structure_after_relaxing_A": {"symbols": ["O", "O", "O", "O", "O", "O", "O", "O", "O", "O", "O", "O", "O", "O", "O", "O", "O", "O", "O", "O", "O", "O", "O", "O", "O", "O", "O", "O", "O", "O", "O", "O", "O", "Ta", "Ta", "Ta", "Ta", "Ta", "Ta", "Ta", "Ta", "Ta", "Ta", "Ta", "K", "K", "K", "K", "K", "K", "K", "K", "K", "K", "K", "O", "O", "O", "O", "O", "O", "O", "O", "O", "O", "O", "O", "O", "O", "O", "O", "O", "O", "O", "O", "O", "O", "O", "O", "O", "O", "O", "O", "O", "O", "O", "O", "O", "O", "O", "O", "O", "O", "O", "Ta", "Ta", "Ta", "Ta", "Ta", "Ta", "Ta", "Ta", "Ta", "Ta", "Ta", "Ta", "Ta", "Na", "Na", "Na", "Na", "Na", "Na", "Na", "Na", "Na", "Na", "Na", "Na", "Na"], "cell": [[5.554, 0.0, 0.0], [0.0, 5.554, 0.0], [0.0, 0.0, 47.251404]], "positions": [[1.338696, 1.431805, 47.115999], [1.387202, 1.389788, 8.026023], [1.387488, 1.389113, 16.039187], [4.164202, 1.387212, 8.027435], [4.165234, 1.389147, 16.062022], [1.437721, 4.208752, 47.115959], [1.389798, 4.166788, 8.026023], [1.388024, 4.166045, 16.034408], [4.166798, 4.164212, 8.027435], [4.164891, 4.165861, 16.058254], [0.075243, -0.003762, 2.020433], [0.000754, 2.8e-05, 10.033411], [0.034645, -0.007867, 18.049912], [2.701401, 2.77337, 2.020439], [2.776246, 2.777028, 10.033411], [2.737638, 2.782753, 18.049412], [1.389649, 1.384185, 4.05045], [1.387202, 1.389788, 12.0408], [1.409001, 1.369137, 20.115097], [4.166938, 1.387151, 3.996362], [4.164202, 1.387212, 12.039387], [4.17407, 1.394397, 19.985292], [1.387093, 4.161189, 4.050445], [1.389798, 4.166788, 12.0408], [1.400893, 4.176116, 20.132606], [4.163809, 4.164143, 3.996399], [4.166798, 4.164212, 12.039387], [4.164107, 4.169349, 20.014558], [5.541349, 5.5524, 6.025529], [5.553246, 5.553972, 14.046776], [2.789517, 2.775415, 6.025524], [2.777754, 2.776972, 14.046776], [2.900541, 2.730783, 22.031528], [-0.014998, 0.019068, 0.014298], [0.0, 0.0, 8.026729], [0.002893, 9.3e-05, 16.046256], [2.777, 2.777, 8.026729], [2.774832, 2.77804, 16.047637], [0.004488, -0.003726, 4.021487], [0.0, 0.0, 12.040093], [-0.006933, 0.010797, 20.050309], [2.772216, 2.773285, 4.021498], [2.777, 2.777, 12.040093], [2.785024, 2.784855, 20.051974], [2.777711, 5.549242, 2.023821], [2.776996, 5.553895, 10.033411], [2.777629, 5.556179, 18.050727], [-0.0011, 2.772184, 2.023864], [4e-06, 2.776895, 10.033411], [0.000475, 2.779872, 18.048108], [2.778196, -0.001792, 6.02587], [2.777004, 0.000105, 14.046776], [5.552681, 2.775198, 6.025857], [5.553996, 2.777105, 14.046776], [5.566007, 2.794254, 22.01857], [1.279266, 1.528638, 23.917125], [1.247554, 1.528149, 31.483645], [1.239623, 1.536245, 39.231662], [4.05939, 1.270633, 24.193404], [4.024554, 1.248851, 32.030979], [4.011693, 1.237064, 39.770436], [4.108682, 1.326603, 0.12055], [1.589504, 4.351734, 23.79758], [1.529446, 4.305149, 31.483645], [1.537285, 4.313249, 39.231691], [4.33589, 4.029434, 24.194653], [4.306446, 4.025851, 32.030979], [4.319195, 4.01407, 39.770384], [4.221718, 4.103666, 0.120259], [0.331957, 0.006522, 25.957093], [0.385349, 0.054433, 33.694074], [0.368451, 0.06547, 41.434721], [2.465382, 2.876417, 25.9538], [2.391651, 2.831433, 33.694074], [2.408323, 2.842445, 41.434703], [1.236023, 1.544779, 28.126754], [1.247554, 1.528149, 35.904502], [1.203754, 1.578859, 43.607874], [4.006026, 1.223409, 27.619623], [4.024554, 1.248851, 35.357168], [3.993437, 1.227603, 43.139407], [1.553298, 4.320016, 28.164744], [1.529446, 4.305149, 35.904502], [1.572945, 4.355895, 43.607815], [4.343559, 3.994674, 27.657096], [4.306446, 4.025851, 35.357168], [4.33731, 4.004545, 43.139505], [5.382731, 5.573351, 22.035116], [5.172251, 5.506301, 29.826416], [5.168651, 5.499567, 37.567597], [5.272881, 5.520581, 45.315858], [3.161609, 2.706632, 29.826972], [3.162349, 2.722567, 37.567597], [3.057615, 2.743439, 45.315868], [0.03615, -0.021462, 24.009492], [0.0, 0.0, 31.757312], [-0.003381, 0.01338, 39.49913], [2.780497, 2.764106, 24.013817], [2.777, 2.777, 31.757312], [2.78066, 2.790346, 39.499162], [2.791624, 2.796076, 0.014337], [-0.002806, 0.022531, 27.89299], [0.0, 0.0, 35.630835], [0.014577, -0.037849, 43.369752], [2.793002, 2.805857, 27.893979], [2.777, 2.777, 35.630835], [2.761803, 2.739158, 43.369765], [2.792752, 5.473402, 25.915629], [2.806882, 5.455399, 33.694074], [2.800412, 5.4388, 41.446621], [5.557947, 2.694955, 25.949131], [5.524118, 2.678399, 33.694074], [5.530187, 2.661841, 41.446634], [2.797403, 0.030904, 22.006435], [2.753062, 0.118883, 29.82284], [2.747118, 0.098601, 37.567597], [2.784646, 0.05446, 45.34038], [0.035692, 2.889914, 29.814988], [0.029882, 2.875601, 37.567597], [-0.008319, 2.831508, 45.3404]]}}, "run_times": ["r²SCAN relaxation of a strained layer in the DFT code, 4 runs (20 atoms): 18 to 36 s each on 16 vCPUs (AMD EPYC, Intel Xeon).", "r²SCAN bands and permittivity of a strained layer in the DFT code, 2 runs (20 atoms): 44 to 58 s each on 16 vCPUs (AMD EPYC).", "r²SCAN, HSE06, dielectric-dependent hybrid and spin–orbit levels of a strained layer in the DFT code, 2 runs (20 atoms): 88 to 153 s each on 16 vCPUs (AMD EPYC).", "r²SCAN relaxation of the superlattice (120 atoms): 189 s on 16 vCPUs (AMD EPYC)."]}